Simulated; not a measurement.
{"formula": "C8H16CuIN4S2", "space_group": "C2/c", "property": "electric field gradients and quadrupole couplings", "method": {"name": "r²SCAN+rVV10", "program": "dft", "known_error": "In our tests on 74 crystals, 83 quadrupole couplings of various elements lay typically 10% from the measured ones, and within 25% four times in five, though small ones can be far off."}, "notes": ["The gradients are for atoms at rest. Vzz is the tensor's principal value of largest size. A coupling is the size of eQVzz/h, for the isotope's tabulated quadrupole moment Q (Stone, IAEA, INDC(NDS)-0833, 2021). A site's number counts its element's sites in the structure's order.", "Spin–orbit coupling is left out, which can move the gradients at and beside I. In our tests it moved some heavy elements' by next to nothing, and Bi's in Bi₂Se₃ by over half.", "Our tests had no ²H, and no ¹⁴N in a molecule. Where water or a CH₃, NH₃ or NH₄ group turns, a measured coupling is an average, and can be far smaller.", "The remaining notes are on the crystal's structure and ground state.", "r²SCAN binds monovalent Cu in halides too weakly against divalent Cu and the metal, by 0.3 to 0.5 eV for each Cu atom in our tests against measurement. So it makes the real CuCl, CuBr and CuI unstable, and halides with less Cu too stable.", "r²SCAN+rVV10 puts Cu's and Ag's filled d levels too high, so such a compound's gap is typically 0.6 to 1.1 eV too narrow, and can close."], "structure": {"cell": {"a": 13.69, "b": 7.199, "c": 14.495, "beta": 108.79}, "sites": [["N", "8f", 0.0965, 0.2066, 0.4872], ["N", "8f", 0.1747, 0.4498, 0.5699], ["H", "8f", 0.0701, 0.1311, 0.4248], ["H", "8f", 0.1133, 0.0356, 0.6101], ["H", "8f", 0.1424, 0.3202, 0.1432], ["H", "8f", 0.1465, 0.3277, 0.6905], ["H", "8f", 0.1709, 0.2718, 0.0342], ["H", "8f", 0.2248, 0.0512, 0.5726], ["H", "8f", 0.2249, 0.2007, 0.313], ["H", "8f", 0.2276, 0.1631, 0.8586], ["Cu", "4e", 0, 0.3637, 0.25], ["C", "8f", 0.1132, 0.3889, 0.483], ["C", "8f", 0.159, 0.1277, 0.5805], ["C", "8f", 0.1913, 0.3584, 0.0992], ["C", "8f", 0.1935, 0.3023, 0.6431], ["S", "8f", 0.0662, 0.4719, 0.883], ["I", "4e", 0, 0.0087, 0.25]], "relaxed_in": "r²SCAN+rVV10", "starting_structure": "a measured one from the Crystallography Open Database"}, "values": {"sites": {"N1": {"Vzz_1e21_V_per_m2": -8.37, "asymmetry": 0.3, "isotope": "14N", "quadrupole_coupling_size_MHz": 4.14, "highest_NQR_line_MHz": 3.42}, "N2": {"Vzz_1e21_V_per_m2": -9.0, "asymmetry": 0.07, "isotope": "14N", "quadrupole_coupling_size_MHz": 4.45, "highest_NQR_line_MHz": 3.41}, "H1": {"Vzz_1e21_V_per_m2": 3.33, "asymmetry": 0.17, "isotope": "2H", "quadrupole_coupling_size_MHz": 0.23, "highest_NQR_line_MHz": 0.183}, "H2": {"Vzz_1e21_V_per_m2": 2.68, "asymmetry": 0.05, "isotope": "2H", "quadrupole_coupling_size_MHz": 0.185, "highest_NQR_line_MHz": 0.141}, "H3": {"Vzz_1e21_V_per_m2": 2.62, "asymmetry": 0.07, "isotope": "2H", "quadrupole_coupling_size_MHz": 0.181, "highest_NQR_line_MHz": 0.139}, "H4": {"Vzz_1e21_V_per_m2": 2.58, "asymmetry": 0.05, "isotope": "2H", "quadrupole_coupling_size_MHz": 0.178, "highest_NQR_line_MHz": 0.136}, "H5": {"Vzz_1e21_V_per_m2": 2.75, "asymmetry": 0.08, "isotope": "2H", "quadrupole_coupling_size_MHz": 0.19, "highest_NQR_line_MHz": 0.146}, "H6": {"Vzz_1e21_V_per_m2": 2.63, "asymmetry": 0.04, "isotope": "2H", "quadrupole_coupling_size_MHz": 0.182, "highest_NQR_line_MHz": 0.138}, "H7": {"Vzz_1e21_V_per_m2": 2.65, "asymmetry": 0.05, "isotope": "2H", "quadrupole_coupling_size_MHz": 0.183, "highest_NQR_line_MHz": 0.14}, "H8": {"Vzz_1e21_V_per_m2": 2.68, "asymmetry": 0.07, "isotope": "2H", "quadrupole_coupling_size_MHz": 0.185, "highest_NQR_line_MHz": 0.142}, "Cu": {"Vzz_1e21_V_per_m2": 9.59, "asymmetry": 0.66, "Vzz_axis": "at 89° to its shortest bond (to S)", "isotope": "63Cu", "quadrupole_coupling_size_MHz": 51.0, "highest_NQR_line_MHz": 27.3}, "C1": {"Vzz_1e21_V_per_m2": 2.63, "asymmetry": 0.39}, "C2": {"Vzz_1e21_V_per_m2": 3.19, "asymmetry": 0.41}, "C3": {"Vzz_1e21_V_per_m2": 3.34, "asymmetry": 0.11}, "C4": {"Vzz_1e21_V_per_m2": 3.13, "asymmetry": 0.35}, "S": {"Vzz_1e21_V_per_m2": 21.1, "asymmetry": 0.18, "isotope": "33S", "quadrupole_coupling_size_MHz": 35.4, "highest_NQR_line_MHz": 17.8}, "I": {"Vzz_1e21_V_per_m2": 20.6, "asymmetry": 0.13, "isotope": "127I", "quadrupole_coupling_size_MHz": 343, "highest_NQR_line_MHz": 103}}}, "ground_state": {"method": "r²SCAN+rVV10", "program": "dft", "energy_above_hull_meV_per_atom": 149, "magnetic_order": "none"}, "notes_on_the_results": {"notes": ["By Löwdin's projections, Cu's d orbitals hold 9.82 electrons, and dxy + dx²−y² − (dxz + dyz)/2 − dz² is −0.04, with z along the axis of Vzz. These counts move charge from anions to cations, so they compare only between sites with like neighbours, and to about 0.03 electron. A positive imbalance makes Vzz more positive, but uneven p orbitals, which aren't counted, often outweigh it."]}, "run_times": {"this_property": ["r²SCAN+rVV10 single point with electric field gradients (64 atoms, 64 k-points): 21 s on 16 vCPUs (AMD EPYC).", "r²SCAN+rVV10 single point (64 atoms, 64 k-points): 39 s on 16 vCPUs (Intel Xeon).", "Together these used 16 vCPU-minutes."]}}